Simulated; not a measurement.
{"formula": "K2Cd2Te2S", "space_group": "C2/m", "property": "relaxed structure and formation energy", "method": {"name": "r²SCAN+rVV10", "program": "dft"}, "notes": ["A learned potential took the relaxation's first steps, and DFT finished it. No distortion of lower symmetry was looked for, except any that an order of spins or orbitals brings, so the crystal may be unstable against one.", "The values with spin–orbit coupling rest on a further run, with no atom moved. All the others leave it out.", "The hull is built from a list of measured and predicted phases of these elements, in the same method. Most of those were relaxed by a learned potential and then loosely by DFT, which in a few left the potential's cell as it was.", "The formation energy is relative to bcc K, hcp Cd, trigonal Te and orthorhombic S₈.", "Our list of phases has no other structure of this formula, so none was compared.", "The gap in r²SCAN+rVV10 is typically 20 to 30% too narrow, by our tests.", "With spin–orbit coupling a gap in r²SCAN+rVV10 is usually too narrow, so it needn't be nearer the real one than the gap without."], "structure": {"cell": {"a": 14.472, "b": 4.523, "c": 8.132, "beta": 121.36}, "sites": [["K", "4i", 0.4449, 0, 0.6963], ["Cd", "4i", 0.1903, 0, 0.0796], ["Te", "4i", 0.1827, 0, 0.7112], ["S", "2a", 0, 0, 0]], "relaxed_in": "r²SCAN+rVV10", "before_relaxation": {"source": "a calculated one from the Alexandria database", "space_group": "C2/m", "cell": {"a": 14.916, "b": 4.582, "c": 8.366, "beta": 122.34}, "sites": [["K", "4i", 0.441, 0, 0.6987], ["Cd", "4i", 0.1881, 0, 0.0763], ["Te", "4i", 0.1839, 0, 0.7181], ["S", "2a", 0, 0, 0]]}}, "values": {"formation_energy_eV_per_atom": -0.953, "energy_above_hull_meV_per_atom": 4, "cohesive_energy_eV_per_atom": 2.75, "band_gap_eV": 2.06, "gap_is_direct": true, "least_direct_gap_eV": 2.06, "density_g_per_cm3": 4.31, "volume_Å3_per_atom": 32.47, "magnetic_order": "none", "formation_energy_with_spin_orbit_eV_per_atom": -0.949, "band_gap_with_spin_orbit_eV": 1.89, "least_direct_gap_with_spin_orbit_eV": 1.89, "dimensions_of_bonding": 3, "is_polar": false, "nearest_neighbours_Å": {"Cd–S": 2.48, "Cd–Te": 2.85, "K–S": 3.13}, "neighbours": {"K": "2 S at 3.13 Å (92° apart), 5 Te (2 at 3.62, 1 at 3.86 and 2 at 4.07 Å) and 4 Cd (2 at 3.99 and 2 at 4.00 Å)", "Cd": "1 S at 2.48 Å and 3 Te (2 at 2.85 and 1 at 2.94 Å) [CdSTe₃ tetrahedron, angles 105 to 116°]", "Te": "3 Cd (2 at 2.85 and 1 at 2.94 Å) and 5 K (2 at 3.62, 1 at 3.86 and 2 at 4.07 Å)", "S": "2 Cd at 2.48 Å (180° apart) and 4 K at 3.13 Å"}, "shortest_distances_of_other_pairs_Å": {"Cd–Cd": 3.48}, "lowest_mixture_of_other_formulas": [{"formula": "K2CdTe2", "space_group": "Ibam", "share_of_atoms": 0.714, "formation_energy_eV_per_atom": -1.025, "structure_is_by_analogy": true}, {"formula": "CdS", "space_group": "P6_3mc", "share_of_atoms": 0.286, "formation_energy_eV_per_atom": -0.786, "structure_is_from": "the Materials Project"}], "energy_above_that_mixture_meV_per_atom": 4}, "notes_on_the_results": {"notes": ["Through its 3 Te and 1 S, Cd shares edges with 2 Cd, and corners with 3 Cd (Cd–Te/S–Cd 105 to 180°). That count leaves out K.", "No moments survive from a start with parallel spins.", "The band gap is direct, at Γ."], "on_the_method": {"known_error": "On compounds with a large volume per atom in our tests, it missed measured formation enthalpies by 0.06 eV per atom and volumes by 1.7% on average. Its competing phases and elements may have used any of our builds. Put on one zero, their energies agreed within 0.13 meV per atom in nine of ten, but about one magnetic run in fifty ended in another state."}}, "run_times": {"relaxation_and_ground_state": ["The learned potential PET-MAD, first guess at the structure, which DFT may not use (7 atoms): 20 s on 4 vCPUs (Intel Xeon).", "r²SCAN+rVV10 single point, 3 runs (7 atoms): from 10 s (36 k-points) to 27 s (189 k-points) on 4 vCPUs (Intel Xeon), summing to 55 s.", "r²SCAN+rVV10 relaxation (7 atoms, 45 k-points, 5 steps): 17 s on 4 vCPUs (Intel Xeon).", "r²SCAN+rVV10 single point with band energies (7 atoms, 45 k-points, bands at 100 k-points): 11 s on 16 vCPUs (Intel Xeon).", "r²SCAN+rVV10 single point with band energies, 3 runs (7 atoms, 45 k-points): from 11 s (bands at 15 k-points) to 11 s (bands at 10 k-points) on 4 vCPUs (Intel Xeon), summing to 33 s.", "r²SCAN+rVV10+SOC single point with band energies, 2 runs (7 atoms, 36 k-points): 13 s (with a search for the band edges over many further k-points) and 17 s (bands at 11 k-points) on 16 vCPUs (Intel Xeon).", "Together these used 19 vCPU-minutes."]}}